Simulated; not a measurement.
{"material": "amorphous SiO₂/largely crystalline HfO₂ with an oxide layer of 75% Ga and 25% Sn", "family": "dipole layers between amorphous silica and largely crystalline hafnia", "design": {"dopant": "Ga", "codopant": "Sn", "share": 25}, "added_cations_1e14_per_cm2": {"Ga": 5.44, "Sn": 1.81}, "method": "Learned potentials made this structure. NEP89 quenched the two films, and PET-MAD relaxed them, and then, with every mass set to 25 u, melted the middle of the stack at 5000 K, held it at 3200 K for 4.5 ps, cooled it to 1400 K in 9 ps and then to 100 K, and relaxed it. r²SCAN at 500 eV (PAW, Γ point, dipole correction) then relaxed it for up to 12 steps, towards 0.12 eV/Å. Atoms tagged 0 stayed where the potentials put them, and those tagged 2 moved as one body. The undoped stacks' and crystalline oxides' values were calculated beforehand in the DFT code, with the same PAW files. A threshold shift is the vacuum step of a blank, which is the same stack with a layer of HfO₂, less this stack's.", "check_against_measurements": "This method missed its check: for six elements, differences between mean shifts were 0.32 V off, where 0.25 was allowed and predicting no change gives 0.44. That supports a large change's direction, and not its size. The other quantities are unchecked. No measured shift was compared for Ga. No measured shift was compared for Sn.", "limits": "There is no silicon channel, gate metal or fixed charge, and the layer was put at the interface by hand. The potentials have no explicit long-range electrostatics. PET-MAD's energies favour large dipoles more than r²SCAN's do, so it probably exaggerates differences between layers. The slab's free faces can set its gap. The melt's height is fixed by an assumed volume for each oxide, which the added thickness mostly repeats.", "note": "This is one small glass. Its step scatters from glass to glass by 0.6 to 1.2 V, depending on the layer, so only the mean of many is a prediction. A state's shares are as the DFT code divides it among the atoms, and another division would give other shares.", "zero_of_the_shifts": "The blank only adds HfO₂ to HfO₂, which should shift nothing, yet its vacuum step lies 0.26 ± 0.05 V from that of the stack with no layer, for an unknown cause. So the zero of these shifts is unsure by about that much, and those from the blank were mostly more negative than the measured ones.", "threshold_shift_of_all_cells_V": {"mean": 0.078, "standard_error": 0.067, "cells": 119, "mean_from_the_stack_with_no_layer": 0.344}, "r2SCAN": {"vacuum_step_hafnia_less_silica_eV": -1.713, "slab_gap_eV": 3.726, "highest_filled_state_shares": {"O": 0.95, "Si": 0.01, "Hf": 0.01, "Ga": 0.02, "Sn": 0.0}, "lowest_empty_state_shares": {"O": 0.6, "Si": 0.02, "Hf": 0.1, "Ga": 0.11, "Sn": 0.17}, "threshold_shift_V": 0.423, "largest_force_left_eV_per_angstrom": 0.981, "dopants": {"Ga": {"effective_coordination_number": 3.94, "oxygen_bond_angstrom": 1.853, "share_of_its_oxygens_on_Si": 0.26, "share_of_its_oxygens_on_Hf": 0.63}, "Sn": {"effective_coordination_number": 4.63, "oxygen_bond_angstrom": 2.002, "share_of_its_oxygens_on_Si": 0.2, "share_of_its_oxygens_on_Hf": 0.6}}, "Si_O_Si_bridges": 43, "oxygens_on_one_Si": 10, "O_O_bonds": 0}, "structure_from_the_learned_potentials": {"cell_angstrom": [10.5, 10.5, 29.0], "elements": "O Si O Si O O O Si Si Si Si O O O O O O O Si O O O O O O O O Si Si O O O Si Si Si Si O O O O O Si O Si Si O O Si O O O Si Si Si O O Si O O O O O O O O O O Si Si O O Si O O O Hf Hf O O O O Hf Hf O O Hf O O O Hf Hf O Hf O O O O O O Hf Hf Hf O Hf Hf O O O O O O O O O Hf Hf Hf O O O O Hf Hf O O O Hf O O Hf O Hf Hf O Hf O O O O Hf O O O O O O O O Ga Ga O O Sn Ga Ga Sn Ga O Ga O O O O O O", "tags": "000111001000100001110011001000101100001100001110000111111100111110111110122111221122221221111121112222111211111111122221222222111121212122122222111111111111111111111", "positions_angstrom": [[5.39, 8.342, 5.9], [2.246, 3.444, 5.984], [2.34, 6.485, 7.968], [2.185, 9.508, 12.446], [9.224, 5.098, 10.814], [2.611, 0.442, 11.778], [1.194, 2.421, 5.267], [0.856, 8.887, 6.483], [7.79, 4.66, 10.203], [4.861, 2.137, 6.599], [2.404, 6.354, 6.339], [0.125, 1.775, 7.592], [9.271, 9.934, 10.834], [1.341, 10.381, 6.045], [5.27, 7.155, 8.216], [6.27, 3.005, 6.611], [5.158, 4.375, 8.459], [3.196, 4.022, 9.789], [1.895, 1.871, 11.474], [8.918, 7.626, 11.996], [3.773, 2.955, 5.692], [7.704, 4.504, 8.494], [6.46, 1.63, 12.668], [3.81, 5.913, 11.565], [3.962, 6.274, 5.97], [1.108, 8.76, 8.08], [2.606, 7.805, 10.116], [6.443, 4.4, 7.464], [5.823, 9.786, 6.514], [7.312, 9.922, 5.925], [7.128, 0.686, 10.17], [1.628, 7.661, 5.744], [7.55, 6.8, 12.297], [9.204, 1.819, 15.99], [0.986, 2.712, 8.572], [5.941, 8.342, 9.072], [6.418, 5.698, 6.471], [5.719, 9.681, 8.143], [2.798, 3.186, 12.072], [0.858, 8.851, 11.811], [4.353, 1.982, 8.15], [0.433, 1.247, 6.088], [5.031, 0.62, 6.04], [8.786, 10.09, 6.478], [9.751, 9.029, 12.128], [5.105, 8.19, 10.45], [3.398, 8.428, 12.427], [1.553, 7.498, 8.982], [9.752, 8.802, 6.215], [9.444, 0.815, 5.626], [1.853, 4.984, 5.649], [2.853, 4.626, 11.237], [0.146, 5.224, 10.143], [3.821, 7.521, 11.148], [9.762, 9.551, 13.652], [0.598, 2.054, 12.446], [6.58, 1.922, 11.119], [5.138, 2.444, 10.52], [0.121, 3.906, 9.219], [8.699, 10.322, 8.093], [7.481, 8.537, 9.521], [6.981, 5.852, 11.037], [6.318, 7.75, 12.792], [0.24, 6.679, 9.443], [1.575, 1.899, 9.877], [2.088, 3.343, 7.583], [1.333, 5.162, 11.227], [8.168, 10.043, 9.642], [4.457, 3.161, 9.255], [7.532, 3.198, 10.79], [10.126, 2.959, 15.269], [5.295, 6.881, 6.614], [2.937, 8.987, 18.85], [7.715, 0.53, 23.729], [7.387, 9.28, 21.916], [4.909, 5.665, 19.626], [0.323, 9.304, 15.398], [1.582, 5.002, 14.018], [10.156, 0.535, 23.678], [4.859, 9.287, 21.72], [10.021, 0.436, 16.1], [2.14, 4.089, 18.44], [1.025, 4.03, 22.205], [2.464, 4.029, 23.731], [4.906, 7.535, 23.678], [8.861, 5.78, 23.305], [8.661, 7.3, 19.21], [7.715, 4.03, 23.733], [2.138, 2.28, 21.917], [9.959, 2.316, 19.491], [1.748, 7.54, 18.167], [0.706, 0.467, 20.004], [7.442, 3.945, 17.86], [3.549, 0.698, 19.735], [2.465, 0.529, 23.731], [8.752, 4.115, 19.402], [0.724, 5.671, 18.084], [0.513, 9.257, 17.994], [7.387, 2.282, 21.918], [3.61, 5.78, 23.306], [3.611, 9.279, 23.305], [6.275, 4.032, 22.206], [1.97, 9.814, 14.04], [9.94, 5.78, 19.627], [9.744, 9.345, 19.518], [2.137, 9.28, 21.916], [3.599, 3.961, 19.775], [8.221, 9.472, 18.095], [4.462, 6.457, 14.778], [0.76, 4.058, 20.098], [1.051, 2.331, 18.232], [8.736, 0.716, 19.721], [6.036, 0.5, 20.094], [3.553, 2.312, 17.787], [4.829, 2.289, 19.52], [1.024, 0.53, 22.205], [8.861, 2.281, 23.306], [10.156, 4.036, 23.675], [10.11, 2.287, 21.721], [4.963, 0.458, 14.987], [7.716, 7.53, 23.73], [1.025, 7.53, 22.203], [8.86, 9.28, 23.305], [2.465, 7.529, 23.729], [10.109, 9.29, 21.719], [10.109, 5.789, 21.72], [4.675, 9.418, 19.659], [3.244, 6.229, 18.675], [0.651, 7.536, 20.041], [2.692, 6.025, 15.265], [2.137, 5.779, 21.916], [2.056, 0.476, 18.351], [6.275, 7.53, 22.205], [6.367, 2.112, 18.134], [6.274, 0.53, 22.204], [6.087, 3.978, 20.022], [7.388, 5.78, 21.919], [10.156, 7.535, 23.676], [5.745, 7.568, 20.029], [3.61, 2.279, 23.307], [4.86, 2.286, 21.722], [4.905, 4.034, 23.678], [4.906, 0.532, 23.677], [4.859, 5.789, 21.721], [2.695, 2.205, 14.87], [8.41, 4.992, 16.573], [2.218, 10.415, 16.476], [2.896, 4.514, 16.539], [3.945, 2.969, 16.07], [7.222, 0.482, 18.549], [7.75, 5.999, 13.779], [6.307, 5.784, 18.14], [7.039, 7.769, 17.974], [8.619, 6.378, 15.42], [6.073, 7.105, 14.465], [1.11, 3.109, 14.037], [6.187, 1.754, 14.487], [7.78, 1.588, 15.344], [3.214, 0.359, 15.023], [5.562, 3.276, 15.431], [5.74, 9.346, 18.003], [7.095, 7.467, 15.967], [8.927, 2.363, 17.565], [9.917, 7.576, 15.645], [1.972, 7.626, 16.166]]}, "structure_after_r2SCAN": {"cell_angstrom": [10.5, 10.5, 29.0], "elements": "O Si O Si O O O Si Si Si Si O O O O O O O Si O O O O O O O O Si Si O O O Si Si Si Si O O O O O Si O Si Si O O Si O O O Si Si Si O O Si O O O O O O O O O O Si Si O O Si O O O Hf Hf O O O O Hf Hf O O Hf O O O Hf Hf O Hf O O O O O O Hf Hf Hf O Hf Hf O O O O O O O O O Hf Hf Hf O O O O Hf Hf O O O Hf O O Hf O Hf Hf O Hf O O O O Hf O O O O O O O O Ga Ga O O Sn Ga Ga Sn Ga O Ga O O O O O O", "tags": "000111001000100001110011001000101100001100001110000111111100111110111110122111221122221221111121112222111211111111122221222222111121212122122222111111111111111111111", "positions_angstrom": [[5.39, 8.342, 5.9], [2.246, 3.444, 5.984], [2.34, 6.485, 7.968], [2.054, 9.403, 12.364], [9.184, 5.086, 10.798], [2.461, 0.374, 11.77], [1.194, 2.421, 5.267], [0.856, 8.887, 6.483], [7.767, 4.617, 10.173], [4.861, 2.137, 6.599], [2.404, 6.354, 6.339], [0.125, 1.775, 7.592], [9.233, 9.911, 10.81], [1.341, 10.381, 6.045], [5.27, 7.155, 8.216], [6.27, 3.005, 6.611], [5.158, 4.375, 8.459], [3.156, 4.025, 9.751], [1.828, 1.841, 11.433], [8.726, 7.582, 11.94], [3.773, 2.955, 5.692], [7.704, 4.504, 8.494], [6.26, 1.586, 12.628], [3.782, 5.885, 11.524], [3.962, 6.274, 5.97], [1.108, 8.76, 8.08], [2.611, 7.823, 10.101], [6.443, 4.4, 7.464], [5.823, 9.786, 6.514], [7.312, 9.922, 5.925], [7.092, 0.675, 10.168], [1.628, 7.661, 5.744], [7.383, 6.714, 12.195], [8.879, 1.507, 15.812], [0.986, 2.712, 8.572], [5.941, 8.342, 9.072], [6.418, 5.698, 6.471], [5.719, 9.681, 8.143], [2.732, 3.147, 12.029], [0.744, 8.689, 11.75], [4.353, 1.982, 8.15], [0.433, 1.247, 6.088], [5.031, 0.62, 6.04], [8.786, 10.09, 6.478], [9.638, 8.932, 12.061], [5.089, 8.213, 10.439], [3.335, 8.404, 12.398], [1.553, 7.498, 8.982], [9.752, 8.802, 6.215], [9.444, 0.815, 5.626], [1.853, 4.984, 5.649], [2.811, 4.597, 11.205], [0.115, 5.232, 10.132], [3.822, 7.502, 11.133], [9.625, 9.451, 13.576], [0.441, 2.032, 12.264], [6.515, 1.91, 11.087], [5.096, 2.467, 10.503], [0.121, 3.906, 9.219], [8.699, 10.322, 8.093], [7.479, 8.529, 9.504], [6.884, 5.81, 10.893], [6.096, 7.577, 12.719], [0.226, 6.684, 9.432], [1.595, 1.862, 9.828], [2.088, 3.343, 7.583], [1.307, 5.168, 11.21], [8.141, 10.042, 9.618], [4.425, 3.174, 9.232], [7.507, 3.17, 10.817], [9.629, 2.727, 15.02], [5.295, 6.881, 6.614], [2.247, 8.621, 18.861], [7.073, 0.169, 23.483], [6.745, 8.919, 21.67], [4.356, 5.308, 19.405], [0.102, 9.056, 15.32], [1.1, 4.889, 13.944], [9.514, 0.174, 23.432], [4.216, 8.925, 21.474], [9.841, 0.243, 16.02], [1.673, 3.764, 18.162], [0.382, 3.669, 21.958], [1.822, 3.667, 23.485], [4.263, 7.173, 23.432], [8.219, 5.419, 23.058], [8.105, 6.957, 18.88], [7.073, 3.669, 23.487], [1.496, 1.919, 21.671], [9.406, 2.077, 19.234], [1.189, 7.169, 18.002], [0.111, 0.066, 19.804], [6.854, 3.663, 17.35], [3.014, 0.367, 19.412], [1.823, 0.168, 23.485], [8.156, 3.784, 19.099], [0.195, 5.315, 17.835], [-0.063, 8.9, 17.736], [6.745, 1.92, 21.671], [2.967, 5.418, 23.06], [2.968, 8.917, 23.058], [5.632, 3.67, 21.96], [1.769, 9.638, 13.954], [9.344, 5.391, 19.353], [9.148, 8.979, 19.283], [1.495, 8.919, 21.67], [3.004, 3.632, 19.597], [7.494, 9.168, 17.975], [4.138, 6.103, 14.511], [0.174, 3.731, 19.85], [0.583, 1.995, 18.056], [8.234, 0.422, 19.515], [5.459, 0.096, 19.802], [3.16, 2.171, 17.553], [4.283, 1.974, 19.285], [0.382, 0.169, 21.959], [8.219, 1.919, 23.06], [9.514, 3.674, 23.429], [9.468, 1.926, 21.474], [4.472, 0.954, 15.236], [7.074, 7.169, 23.484], [0.383, 7.169, 21.957], [8.218, 8.919, 23.059], [1.823, 7.167, 23.483], [9.467, 8.928, 21.473], [9.466, 5.428, 21.473], [4.097, 9.024, 19.373], [2.689, 5.893, 18.479], [0.008, 7.191, 19.799], [2.364, 5.806, 15.124], [1.495, 5.417, 21.67], [1.437, 0.078, 18.227], [5.632, 7.169, 21.959], [5.868, 1.813, 17.936], [5.632, 0.168, 21.958], [5.478, 3.642, 19.838], [6.746, 5.418, 21.672], [9.514, 7.174, 23.429], [5.207, 7.192, 19.824], [2.968, 1.918, 23.06], [4.218, 1.924, 21.476], [4.263, 3.673, 23.431], [4.264, 0.17, 23.431], [4.216, 5.427, 21.475], [2.252, 2.078, 14.772], [8.04, 4.763, 16.347], [1.909, 10.081, 16.383], [2.615, 4.277, 16.326], [3.766, 2.68, 15.875], [6.764, 0.298, 18.413], [7.544, 5.77, 13.581], [5.741, 5.401, 17.862], [6.444, 7.387, 17.732], [8.36, 6.162, 15.244], [5.774, 6.708, 14.278], [0.712, 2.993, 13.953], [6.014, 1.696, 14.411], [7.506, 1.054, 15.137], [2.792, 0.271, 14.976], [5.536, 3.24, 15.587], [4.889, 8.61, 17.63], [6.77, 7.165, 15.755], [8.448, 2.089, 17.305], [9.656, 7.34, 15.444], [1.672, 7.4, 16.04]]}, "run_times": ["melt and quench of 2 cells with the learned potential PET-MAD, 64 runs (165 atoms): 4,170 to 7,216 s each on 4 vCPUs (AMD EPYC).", "r²SCAN relaxation, 128 runs (165 atoms): 129 to 1,462 s each on 16 vCPUs (AMD EPYC, Intel Xeon).", "HSE06 single point, 4 runs (165 atoms): 573 to 1,313 s each on 16 vCPUs (AMD EPYC, Intel Xeon)."]}